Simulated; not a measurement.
{"reaction": "[Rh(H₂O)₆]³⁺ + C₂H₇NO ⇌ [Rh(C₂H₇NO)(H₂O)₄]³⁺ + 2 H₂O", "what": "Binding of C₂H₇NO, to give Rh(III) with 1 × ethanolamine, at a net charge of +3", "ligand": {"name": "ethanolamine", "as_a_neutral_molecule": "C₂H₇NO", "SMILES_without_its_movable_protons,_and_with_its_donors_numbered": "[NH2:1]CC[O-:2]"}, "about": "An equilibrium in water at 25 °C and infinite dilution, of the sort that decides what wet etches, cleans and polishes dissolve and keep in solution. A complex here has one central atom, and is given in its lowest form found, with whatever number of bound waters that has. Ions and ligands are crossed to fill series, so many of these species would really precipitate, polymerise or react further, or form too slowly to be seen, and none of that is considered.", "series": ["Binding of C₂H₇NO, to give M(III) with 1 × ethanolamine, at a net charge of +3", "Binding of L, with a charge of 0, to give Rh(III) with 1 × L, at a net charge of +3", "Binding of C₂H₇NO, to give Rh(III) with n × ethanolamine, at a net charge of +3"], "method": {"solvent": "There are two models of the water, both inside a continuum. The fuller one gives each solute 12 explicit outer waters, beyond any that are bound to its centre. The other has no outer waters. The continuum has no hydrogen bonds, and hydrates small or highly charged ions too weakly, so without outer waters a reaction that neutralises charge is often too favourable by many powers of ten.", "structures": "The learned potential OrbMol-v2, with a cheap continuum and corrections from DFT, searched the number of bound waters, the donors, the protons' places, the shape and the conformation. The lowest forms were then relaxed in B3LYP-D4 by PySCF, in C-PCM water with SMD's radii, with def2-SVP on H to F, def2-TZVP on heavier atoms (less the main groups' f functions), and diffuse functions on N, chalcogens and halogens. They were ranked by their free energy in ωB97M-V, the main method, less 8 kJ/mol for each bound water, which is our estimate of its gain from outer waters. The lowest was given outer waters, as were any close second and any likely form with one or two more bound waters, which may last only among outer ones. The lowest of those was then taken, by that method and the potential's vibrations, or by DFT's own where those were in doubt. It's used in every method. The model with no outer waters uses the form from which that cluster was begun, which needn't be its own lowest. Except under its clusters, a species is described below as it is with no outer waters.", "outer_waters": "The learned potential searched about 250 arrangements of the outer waters on that form, and B3LYP-D4 relaxed the whole of the likeliest cluster in which the solute keeps its protons and ligands. Its vibrations are from one-sided differences of DFT's forces, less the potential's estimate of their anharmonic error. A solute X has the chemical potential of X(H₂O)₁₂, less that of (H₂O)₁₂ at a twelfth of the liquid's concentration. One minimum so stands for the liquid's many arrangements. Bound waters may come off as it relaxes, which leaves more than 12 outer ones, and those further ones are subtracted at water's own chemical potential. The solute's conformation isn't searched again among the waters, so it may keep an inner hydrogen bond that they would really open. A free ligand, or an ion with only water's ligands, usually has the mean of two or three independent searches. Any CCSD(T) value with outer waters is ωB97M-V's, plus what CCSD(T) changes in the reaction without them, in which each proton is for this counted as H₃O⁺ less H₂O. There is none if a species has another form among the waters.", "free_energies": "All methods share the terms for nuclear motion: a rigid rotor with B3LYP-D4's unscaled harmonic vibrations, from differences of its forces, with Grimme's free-rotor entropy for modes under about 100 cm⁻¹. Small imaginary wavenumbers, which waters' nearly free turns often give, count as real. The terms include the spin's multiplicity and the symmetry number, which for a complex and its clusters is that of its donors on the nearest ideal polyhedron, halved if it's chiral and its ligand isn't. A linear complex has the whole molecule's, if that is larger. Other forms, conformers and orbital degeneracy aren't counted. Solutes are at 1 mol/L, and water is the pure liquid.", "energies": "Final energies are single points by PySCF, in the def2-TZVPD basis with density fitting, in SMD's continuum of water at 25 °C, with SMD18's radii for Br and I and at least 2 Å for each metal. Elements past Kr have def2's scalar-relativistic core potentials, and there is no other relativity, no spin–orbit coupling and no counterpoise correction. The second continuum is C-PCM, with 1.2 times the van der Waals radii (1.32 Å for H, and at least 2.4 Å for metals) and no surface tensions. The values in a vacuum are on the same structures. There most ions with two or more negative charges don't bind their last electrons, which only the basis holds in. CCSD(T) is a composite estimate of its basis limit in a vacuum, with ωB97M-V's solvation energy added: Hartree–Fock in quadruple zeta, MP2's correlation extrapolated from triple and quadruple zeta (both by PySCF), and Psi4's DLPNO-CCSD(T) less its local MP2 in triple zeta, with its normal cut-offs, but for a tight one on pairs and looser ones on triples. The bases are jun-cc-pV(n+d)Z for H, B to F and Al to Cl, cc-pwCVnZ for the d block, and aug-cc-pwCVnZ less its highest diffuse shell for the heavier p block, with core potentials from Cu on. The d block's outer cores and the heavier p block's d shells are correlated, and other cores are frozen. On 14 small reactions of ours, the local approximation was 0.014 eV (0.6% of their mean size) from canonical CCSD(T) on average, and at most 0.04 eV (3%), and bound every complex a little too weakly.", "water": "With outer waters, a water molecule's chemical potential is the step from (H₂O)₁₂ to (H₂O)₁₃, by the means of about 16 searches of each. Without them, it's that of one molecule in the continuum, at 55.34 mol/L.", "properties": "Charges, spins and Wiberg's bond orders are of ωB97M-V's orbitals in SMD, in intrinsic atomic orbitals that are built on the free atoms' Hartree–Fock orbitals. The frontier levels are that calculation's too, where the lowest empty one is often a diffuse state, and the dipole is about the centre of mass.", "tests": "Of 464 species that were searched again with twice the starts, 13 came out over 14 kJ/mol lower with outer waters, which is 2.5 powers of ten in a constant, and 13 as much higher. The largest fall was 25 kJ/mol. Of 925 searches of outer waters on ions that had several, 1 ended over 25 kJ/mol above their middle one, or the lower of two. Such a stray is left out, but wouldn't be noticed in a complex with a ligand, which nearly always has only one. In 189 reactions with no outer waters, ωB97M-V/def2-QZVPPD was 2.9 kJ/mol from the main method on average (4.2% of their free energies' mean size). In 189 reactions with no outer waters, ωB97M-V by Psi4 was 0.9 kJ/mol from the main method on average (1.3% of their free energies' mean size).", "runs": "The runs below include those on rival forms, whose warnings needn't apply to the forms that are used."}, "doubts": ["Some of these results are doubtful; see the notes after them."], "results": [{"model": "with 12 outer waters", "equation": "[Rh(H₂O)₆]³⁺ + C₂H₇NO ⇌ [Rh(C₂H₇NO)(H₂O)₄]³⁺ + 2 H₂O", "known_error": "Against 553 binding constants that were measured, or follow from measured constants, ωB97M-V's values with 12 outer waters were 2.5 powers of ten off on average (50% of their mean size), with a mean error of +1.8. The other methods' average misses were: PBE0-D3(BJ) 3.3, r²SCAN-D4 2.9, CCSD(T) 2.5 (on 131). Between like-charged cases that differ only in the ion or the ligand, the 2741 changes were off by 67% of their measured mean size, and 92% of the 1754 of a power of ten or more had the right sign. Within one oxidation state, the 2708 changes were off by 67% of their measured mean size, and 92% of the 1736 of a power of ten or more had the right sign. The check of ωB97M-V, whose marks were 2 powers of ten, 50% and 85%, was missed. For the 172 with a ligand that we class, like this one, as binding by two donors, the mean error was +2.3, with a standard deviation of 1.8. Too few have this case's charges or this ion or this ligand to give an error for those.", "scatter": "Independent searches of one solute's outer waters scatter by about 6 kJ/mol, which here is a standard deviation of about 1.3 in the value.", "log₁₀ K of binding": {"ωB97M-V": 13.8, "PBE0-D3(BJ)": 15.1, "r²SCAN-D4": 13.9, "CCSD(T)": 16.3}, "agreement": "The 4 methods agree in sign, and span 2.5, or 18% of ωB97M-V's value. They share the structures and the model of the water, whose errors aren't in that spread."}, {"model": "with no outer waters", "equation": "[Rh(H₂O)₆]³⁺ + C₂H₇NO ⇌ [Rh(C₂H₇NO)(H₂O)₄]³⁺ + 2 H₂O", "known_error": "Against 553 binding constants that were measured, or follow from measured constants, ωB97M-V's values with no outer waters were 9.3 powers of ten off on average (185% of their mean size), with a mean error of +9.3. The other methods' average misses were: PBE0-D3(BJ) 10.0, r²SCAN-D4 10.1, LC-ωPBE-D3(BJ) 10.4, CCSD(T) 9.1 (on 188). Between like-charged cases that differ only in the ion or the ligand, the 2741 changes were off by 121% of their measured mean size, and 93% of the 1754 of a power of ten or more had the right sign. Within one oxidation state, the 2708 changes were off by 120% of their measured mean size, and 93% of the 1736 of a power of ten or more had the right sign. The check of ωB97M-V, whose marks were 2 powers of ten, 50% and 85%, was missed. For the 172 with a ligand that we class, like this one, as binding by two donors, the mean error was +9.8, with a standard deviation of 4.6. Too few have this case's charges or this ion or this ligand to give an error for those.", "log₁₀ K of binding": {"ωB97M-V": 18.2, "PBE0-D3(BJ)": 19.3, "r²SCAN-D4": 18.8, "LC-ωPBE-D3(BJ)": 19.8, "CCSD(T)": 20.7}, "agreement": "The 5 methods agree in sign, and span 2.5, or 14% of ωB97M-V's value. They share the structures and the model of the water, whose errors aren't in that spread.", "in_another_continuum": {"ωB97M-V in C-PCM": 22.4}}], "free_energy's_parts_kJ_per_mol": {"ωB97M-V energy in a vacuum": -203.6, "ωB97M-V SMD solvation": 114.7, "B3LYP-D4 nuclear motion, with spin and symmetry": -14.9, "total with no outer waters": -103.8, "ωB97M-V change to the model with outer waters": 25.0, "total with 12 outer waters": -78.8}, "species": [{"species": "[Rh(H₂O)₆]³⁺", "spin": "singlet", "spins_tried": ["singlet"], "coordination_number": 6, "shape": "octahedral", "bonds_to_the_centre": [{"donor": "H₂O", "B3LYP-D4_lengths_Å": [2.039, 2.039, 2.04, 2.04, 2.041, 2.042], "ωB97M-V_bond_orders": [0.37, 0.37, 0.37, 0.37, 0.37, 0.37]}], "ωB97M-V_charges_e": {"Rh": 1.47, "H₂O, on average": 0.26}, "most_positive_proton": {"on": "O", "ωB97M-V_charge_e": 0.458, "B3LYP-D4_bond_length_Å": 0.976}, "ωB97M-V_levels_eV": {"highest filled": -11.937, "lowest empty": -0.807}, "ωB97M-V_dipole_D": 5.54, "ωB97M-V_SMD_solvation_energy_kJ_per_mol": -2022.3, "CCSD_T1_diagnostic": 0.0169, "B3LYP-D4_zero_point_energy_kJ_per_mol": 412.5, "symmetry_number": 24, "searched": {"relaxations by the learned potential": 264, "constitutions ranked by DFT": 4, "forms that DFT began to relax": 5}, "its_clusters_with_outer_waters": [{"hydrogen_bonds_given_to_the_outer_waters": 12, "hydrogen_bonds_taken_from_them": 3, "ωB97M-V_charge_on_them_e": 1.0, "B3LYP-D4_bonds_to_the_centre_Å": {"H₂O": [2.039, 2.041, 2.051, 2.056, 2.058, 2.059]}, "ωB97M-V_chemical_potential_less_that_with_no_outer_waters_kJ_per_mol": -100.4}, {"hydrogen_bonds_given_to_the_outer_waters": 12, "hydrogen_bonds_taken_from_them": 4, "ωB97M-V_charge_on_them_e": 0.99, "B3LYP-D4_bonds_to_the_centre_Å": {"H₂O": [2.039, 2.042, 2.045, 2.051, 2.061, 2.067]}, "ωB97M-V_chemical_potential_less_that_with_no_outer_waters_kJ_per_mol": -102.0}, {"hydrogen_bonds_given_to_the_outer_waters": 12, "hydrogen_bonds_taken_from_them": 3, "ωB97M-V_charge_on_them_e": 1.0, "B3LYP-D4_bonds_to_the_centre_Å": {"H₂O": [2.043, 2.046, 2.048, 2.051, 2.059, 2.06]}, "ωB97M-V_chemical_potential_less_that_with_no_outer_waters_kJ_per_mol": -105.0}]}, {"species": "C₂H₇NO", "spin": "singlet", "the_ligands'_movable_protons_are_on": {"alcohol O": 1}, "most_positive_proton": {"on": "O", "ωB97M-V_charge_e": 0.397, "B3LYP-D4_bond_length_Å": 0.97}, "ωB97M-V_most_negative_donor's_charge_e": -0.72, "ωB97M-V_levels_eV": {"highest filled": -9.259, "lowest empty": 1.244}, "ωB97M-V_dipole_D": 1.69, "ωB97M-V_SMD_solvation_energy_kJ_per_mol": -39.8, "CCSD_T1_diagnostic": 0.0097, "B3LYP-D4_zero_point_energy_kJ_per_mol": 255.5, "symmetry_number": 1, "searched": {"relaxations by the learned potential": 132, "constitutions ranked by DFT": 2, "forms that DFT began to relax": 4}, "its_clusters_with_outer_waters": [{"hydrogen_bonds_given_to_the_outer_waters": 1, "hydrogen_bonds_taken_from_them": 3, "ωB97M-V_charge_on_them_e": -0.17, "ωB97M-V_chemical_potential_less_that_with_no_outer_waters_kJ_per_mol": 5.1}, {"hydrogen_bonds_given_to_the_outer_waters": 2, "hydrogen_bonds_taken_from_them": 3, "ωB97M-V_charge_on_them_e": -0.16, "ωB97M-V_chemical_potential_less_that_with_no_outer_waters_kJ_per_mol": 7.3}, {"hydrogen_bonds_given_to_the_outer_waters": 1, "hydrogen_bonds_taken_from_them": 2, "ωB97M-V_charge_on_them_e": -0.12, "ωB97M-V_chemical_potential_less_that_with_no_outer_waters_kJ_per_mol": 11.8}]}, {"species": "[Rh(C₂H₇NO)(H₂O)₄]³⁺", "spin": "singlet", "spins_tried": ["singlet"], "coordination_number": 6, "shape": "octahedral", "opposite_each_other": ["H₂O and H₂O", "H₂O and alcohol OH of C₂H₇NO", "H₂O and amine N of C₂H₇NO"], "bonds_to_the_centre": [{"donor": "amine N of C₂H₇NO", "B3LYP-D4_lengths_Å": [2.028], "ωB97M-V_bond_orders": [0.55]}, {"donor": "alcohol OH of C₂H₇NO", "B3LYP-D4_lengths_Å": [2.039], "ωB97M-V_bond_orders": [0.37]}, {"donor": "H₂O", "B3LYP-D4_lengths_Å": [2.047, 2.049, 2.052, 2.102], "ωB97M-V_bond_orders": [0.36, 0.36, 0.35, 0.28]}], "ωB97M-V_charges_e": {"Rh": 1.37, "C₂H₇NO": 0.69, "H₂O, on average": 0.24}, "the_ligands'_movable_protons_are_on": {"alcohol O, bound to the centre": 1}, "most_positive_proton": {"on": "O", "ωB97M-V_charge_e": 0.456, "B3LYP-D4_bond_length_Å": 0.976}, "ωB97M-V_levels_eV": {"highest filled": -11.592, "lowest empty": -0.643}, "ωB97M-V_dipole_D": 4.22, "ωB97M-V_SMD_solvation_energy_kJ_per_mol": -1885.8, "CCSD_T1_diagnostic": 0.0166, "B3LYP-D4_zero_point_energy_kJ_per_mol": 545.4, "symmetry_number": 1, "searched": {"relaxations by the learned potential": 176, "constitutions ranked by DFT": 9, "forms that DFT began to relax": 9}, "other_forms": [{"form": "[Rh(C₂H₇NO)(H₂O)₅]³⁺", "spin": "singlet", "shape": "octahedral", "donors": {"amine N of C₂H₇NO": 1, "H₂O": 5}, "the_ligands'_movable_protons_are_on": {"alcohol O": 1}, "free_energy_above_it_with_no_outer_waters_kJ_per_mol": {"ωB97M-V": 15.3, "PBE0-D3(BJ)": 12.0, "r²SCAN-D4": 10.5, "LC-ωPBE-D3(BJ)": 18.9}}], "B3LYP-D4_harmonic_wavenumbers_cm⁻¹": "109i 100 125 140 148 158 162 166 183 189 207 219 242 296 328 416 454 460 465 469 508 566 606 655 657 665 682 767 805 811 850 874 879 896 985 1046 1059 1164 1192 1239 1286 1320 1382 1436 1443 1461 1571 1595 1595 1600 1612 3087 3092 3156 3168 3438 3507 3681 3685 3688 3692 3709 3753 3754 3758 3780", "B3LYP-D4_atoms_Å": "Rh 0.000 0.000 0.000; N -1.444 -0.200 1.409; C -0.798 -0.479 2.722; C 0.342 -1.443 2.499; O 1.166 -0.837 1.448; H -2.060 -0.975 1.132; H -2.030 0.642 1.465; H -1.534 -0.906 3.419; H -0.431 0.474 3.126; H -0.007 -2.424 2.146; H 0.966 -1.557 3.395; O -0.518 -1.852 -0.707; O 0.435 1.849 0.762; O -1.255 0.834 -1.392; O 1.538 0.181 -1.421; H 1.255 1.855 1.292; H -0.898 -1.823 -1.605; H 1.795 -0.669 -1.822; H -1.818 1.555 -1.052; H 2.358 0.565 -1.062; H 0.233 -2.473 -0.749; H 1.833 -1.469 1.118; H 0.554 2.529 0.072; H -0.764 1.213 -2.146", "forms_compared_with_outer_waters": {"about": "Each is from its own search, and as DFT left it. Their free energies are by ωB97M-V and the learned potential's vibrations, and are unsure by about 10 kJ/mol. ", "forms": [{"form": "[Rh(C₂H₇NO)(H₂O)₄]³⁺", "spin": "singlet", "shape": "octahedral", "donors": {"amine N of C₂H₇NO": 1, "alcohol OH of C₂H₇NO": 1, "H₂O": 4}, "the_ligands'_movable_protons_are_on": {"alcohol O, bound to the centre": 1}, "free_energy_kJ_per_mol": 0}, {"form": "[Rh(C₂H₇NO)(H₂O)₅]³⁺", "spin": "singlet", "shape": "octahedral", "donors": {"amine N of C₂H₇NO": 1, "H₂O": 5}, "the_ligands'_movable_protons_are_on": {"alcohol O": 1}, "free_energy_kJ_per_mol": 24}]}, "its_clusters_with_outer_waters": [{"hydrogen_bonds_given_to_the_outer_waters": 10, "hydrogen_bonds_taken_from_them": 3, "ωB97M-V_charge_on_them_e": 0.81, "B3LYP-D4_bonds_to_the_centre_Å": {"amine N of C₂H₇NO": [2.029], "alcohol OH of C₂H₇NO": [2.055], "H₂O": [2.043, 2.055, 2.059, 2.115]}, "ωB97M-V_chemical_potential_less_that_with_no_outer_waters_kJ_per_mol": -87.4}], "the_first_cluster's_B3LYP-D4_atoms_Å": "Rh 0.000 0.000 0.000; N -1.368 0.017 1.499; C -0.689 -0.346 2.772; C 0.329 -1.427 2.485; O 1.172 -0.916 1.417; H -2.142 -0.643 1.292; H -1.790 0.948 1.574; H -1.427 -0.695 3.508; H -0.192 0.551 3.164; H -0.150 -2.358 2.149; H 0.961 -1.629 3.361; O -0.661 -1.865 -0.570; O 0.607 1.845 0.634; O -1.304 0.917 -1.297; O 1.497 -0.040 -1.493; H 1.433 1.782 1.180; H -1.497 -1.804 -1.106; H 1.672 -0.973 -1.771; H -1.745 1.726 -0.869; H 2.369 0.340 -1.150; H 0.027 -2.320 -1.127; H 1.812 -1.632 1.075; H 0.803 2.471 -0.133; H -0.828 1.242 -2.111; O 2.851 -2.674 0.536; H 3.058 -3.397 1.148; H 3.720 -2.235 0.305; O 3.729 0.975 -0.578; H 3.858 1.865 -0.995; H 3.538 1.160 0.370; O -3.715 -1.609 0.913; H -3.600 -1.576 -0.060; H -3.622 -2.547 1.141; O 0.318 1.669 -3.260; H 0.228 1.568 -4.219; H 0.931 0.970 -2.943; O -2.966 -1.245 -1.755; H -3.281 -1.490 -2.638; H -2.600 -0.338 -1.822; O 1.053 3.507 -1.349; H 0.765 3.013 -2.149; H 0.381 4.214 -1.209; O 1.527 -2.722 -1.810; H 1.708 -3.374 -2.503; H 2.083 -2.951 -1.026; O 2.836 1.295 2.011; H 3.193 1.671 2.830; H 2.499 0.405 2.228; O -2.423 2.933 -0.113; H -1.985 3.787 -0.343; H -3.356 3.049 -0.347; O 5.074 -1.377 -0.186; H 4.713 -0.494 -0.440; H 5.463 -1.739 -0.996; O -1.025 5.237 -0.771; H -0.875 5.856 -0.037; H -1.389 5.780 -1.488; O 3.802 3.513 -1.561; H 2.826 3.647 -1.534; H 4.052 3.639 -2.489"}], "notes_on_the_results": {"doubts": ["[Rh(C₂H₇NO)(H₂O)₄]³⁺: It has an imaginary wavenumber of 109i cm⁻¹, which was counted as real, so it may not be a minimum."]}, "run_times": ["a search by a learned potential (OrbMol-v2, with a cheap continuum), with single points by B3LYP-D4 in C-PCM water in PySCF, 3 runs (3 to 19 atoms): 18 to 146 s each on 8 vCPUs (AMD EPYC).", "relaxation of the likeliest forms by B3LYP-D4 in C-PCM water, in PySCF, 3 runs (19 to 27 atoms): 252 to 1,022 s each on 8 vCPUs (AMD EPYC).", "a search by a learned potential (OrbMol-v2, with a cheap continuum), with single points and forces by B3LYP-D4 in C-PCM water in PySCF, 2 runs (19 to 30 atoms): 122 to 552 s each on 8 vCPUs (AMD EPYC).", "relaxation of the likeliest forms by B3LYP-D4 in C-PCM water, in PySCF, 2 runs (3 to 11 atoms): 17 to 141 s each on 4 vCPUs (AMD EPYC, Intel Xeon).", "vibrations by B3LYP-D4 in C-PCM water, in PySCF, 2 runs (3 to 11 atoms): 5 to 93 s each on 4 vCPUs (AMD EPYC).", "def2-TZVPD single points in PySCF, in four functionals in SMD water, and in ωB97M-V also in C-PCM and a vacuum, 12 runs (3 to 27 atoms): 11 to 1,313 s each on 4 vCPUs (AMD EPYC, Intel Xeon).", "vibrations by B3LYP-D4 in C-PCM water, in PySCF, 3 runs (19 to 27 atoms): 204 to 800 s each on 16 vCPUs (AMD EPYC).", "a search of outer waters by a learned potential (OrbMol-v2, with a cheap continuum), 8 runs (47 to 63 atoms): 498 to 1,485 s each on 32 vCPUs (AMD EPYC, Intel Xeon).", "relaxation with outer waters by B3LYP-D4 in C-PCM water, in PySCF, 8 runs (47 to 63 atoms): 538 to 1,486 s each on 16 vCPUs (AMD EPYC, Intel Xeon).", "vibrations with outer waters by B3LYP-D4 in C-PCM water, in PySCF, 12 runs (47 to 60 atoms): 1,372 to 2,498 s each on 32 vCPUs (AMD EPYC, Intel Xeon).", "def2-TZVPD single points in PySCF, in three functionals in SMD water, 6 runs (47 to 55 atoms): 525 to 1,508 s each on 16 vCPUs (AMD EPYC, Intel Xeon).", "def2-TZVPD single points in PySCF, in three functionals in SMD water, 2 runs (60 to 63 atoms): 910 to 914 s each on 32 vCPUs (AMD EPYC)."]}